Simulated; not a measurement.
{"formula": "C3H9N3O3", "space_group": "P-1", "property": "band gap under pressure", "method": {"name": "r²SCAN+rVV10, from cells of slightly less and more volume with the shape and atoms relaxed, at 0 K", "program": "dft", "known_error": "In our tests of r²SCAN on nine mostly stiff crystals without moments, the gap's dE/d ln V was on average 1.0 eV from the measured one and its dE/dP 7 meV per GPa, though a soft crystal's error per GPa can be many times that."}, "notes": ["Its molecules, chains or layers are only weakly bound to one another, so the modulus, and any slope per GPa, is rough.", "The remaining notes are on the crystal's structure and ground state.", "In a crystal of molecules, the gap in r²SCAN+rVV10 was typically 35 to 45% narrower than by G₀W₀ in our tests."], "caution": "Some of these results are doubtful; see the notes after them.", "values": {"gap_slope_with_pressure_meV_per_GPa": 21.5, "gap_slope_with_log_volume_eV": -0.29, "least_direct_gap_slope_with_log_volume_eV": -0.34, "hydrostatic_bulk_modulus_GPa": 13.6}, "structure": {"cell": {"a": 6.54, "b": 6.637, "c": 7.943, "alpha": 72.24, "beta": 86.01, "gamma": 82.38}, "sites": [["C", "2i", 0.0382, 0.1616, 0.1956], ["C", "2i", 0.1861, 0.3034, 0.2187], ["C", "2i", 0.2, 0.283, 0.415], ["H", "2i", 0.0062, 0.8627, 0.1901], ["H", "2i", 0.0496, 0.3269, 0.4706], ["H", "2i", 0.1335, 0.4674, 0.1449], ["H", "2i", 0.2065, 0.6146, 0.8194], ["H", "2i", 0.2611, 0.919, 0.2011], ["H", "2i", 0.2649, 0.8649, 0.8251], ["H", "2i", 0.2569, 0.1206, 0.4907], ["H", "2i", 0.3372, 0.2609, 0.1642], ["H", "2i", 0.3067, 0.3894, 0.4294], ["O", "2i", 0.192, 0.3189, 0.8172], ["O", "2i", 0.4428, 0.0728, 0.8026], ["O", "2i", 0.4905, 0.6284, 0.1688], ["N", "2i", 0.1063, 0.9654, 0.1972], ["N", "2i", 0.1595, 0.7675, 0.818], ["N", "2i", 0.3825, 0.255, 0.8172]], "relaxed_in": "r²SCAN+rVV10", "starting_structure": "a measured one from the Crystallography Open Database"}, "ground_state": {"method": "r²SCAN+rVV10", "program": "dft", "energy_above_hull_meV_per_atom": 317, "band_gap_eV": 4.13, "magnetic_order": "none"}, "notes_on_the_results": {"notes": ["With 2% less and more volume (steps of 0.02 in ln V), and the shape and atoms relaxed, the pressure changes by +0.30 and −0.25 GPa, which is a bulk modulus of 13.6 GPa. Each 1% of volume changes a by 0.13%, b by 0.18% and c by 0.54%, and the angles too.", "The r²SCAN+rVV10 gap changes by +6 meV when squeezed and by −6 meV when stretched, so dE/d ln V is −0.29 eV and dE/dP is 21.5 meV per GPa.", "The least direct gap changes by +7 meV when squeezed and by −7 meV when stretched, so its dE/d ln V is −0.34 eV and its dE/dP is 25.2 meV per GPa.", "A slope of under 1 eV in the volume is within the method's error, so even its sign is unsure.", "The remaining notes are on the crystal's structure and ground state.", "Another structure of this formula, a measured one (COD 2001741) in space group P2_1/c, made of separate C₂H₆O₂N₂ molecules, lies 61 meV per atom below the crystal."]}, "run_times": {"this_property": ["r²SCAN+rVV10 relaxation in a fixed cell, 11 runs (36 atoms, 120 k-points): from 17 s (1 step) to 77 s (9 steps) on 16 vCPUs, summing to 7.5 min.", "r²SCAN+rVV10 single point with band energies, 3 runs (36 atoms, 36 k-points, bands at 86 k-points): 9 to 19 s each on 16 vCPUs, summing to 44 s.", "Together these used 2.2 vCPU-hours."]}}